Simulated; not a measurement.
{"formula": "InGaSe2", "space_group": "I4/mcm", "property": "orbital make-up of the electronic states", "method": {"name": "r²SCAN+rVV10, with Löwdin's projections of the states", "program": "our DFT code", "known_error": "In our tests on 61 crystals, our DFT code and VASP agreed within 0.05 eV on a centre and 1 point on a share nine times in ten, but another choice of orbitals often changes a share by 10 to 60% of itself, and typically moves a centre by 0.1 eV, or by 0.3 for an early metal's d and 0.7 for a metal's p."}, "notes": ["Our DFT code projects the states on free atoms' orbitals, made orthogonal by Löwdin's method, and our own script averages over energy, so counts and shares are approximate.", "A shell's centre is the mean energy of the middle 80% of its filled states, over all its element's atoms, and its marks are the means around their 10% and 90% points. Its count includes its share of the bonds, so a formally empty shell has one too.", "Energies are from the Fermi level, and states are counted down to −17 eV. A shell may have gaps between its marks, so its centre is a mean and needn't be a level. Weight in a distant band can pull a mark far out, and the centre too.", "Densities of states are of both spins, and are converged to about 5%, except beside narrow peaks and in dips. Those at the Fermi level are averaged over about 0.1 eV, so beside a steep edge they take in its tail.", "The rest of the states lies in shells that aren't named, such as most elements' outer s, or in no orbital, as between the atoms.", "These states are calculated without spin–orbit coupling, which would split In 5p and Se 4p.", "The remaining notes are on the crystal's structure and ground state.", "A crystal with this formula and space group has been made, but this one began from another, predicted structure, and needn't have the same arrangement of atoms."], "caution": "The crystal's structure or ground state is in some doubt; see the notes after the results.", "structure": {"cell": {"a": 8.15, "c": 6.045}, "sites": [["In", "4c", 0, 0, 0], ["Ga", "4b", 0, 0.5, 0.25], ["Se", "8h", 0.163, 0.663, 0]], "relaxed_in": "r²SCAN+rVV10", "starting_structure": "a calculated one from the Alexandria database"}, "values": {"filled_shells": {"In 5s": {"electrons_per_atom": 1.3, "centre_eV": -4.39, "lower_mark_eV": -6.8, "upper_mark_eV": -0.9}, "In 5p": {"electrons_per_atom": 1.5, "centre_eV": null, "lower_mark_eV": null, "upper_mark_eV": -0.5}, "Ga 4s": {"electrons_per_atom": 1.0, "centre_eV": -7.77, "lower_mark_eV": -14.4, "upper_mark_eV": -4.7}, "Ga 4p": {"electrons_per_atom": 1.7, "centre_eV": null, "lower_mark_eV": null, "upper_mark_eV": -2.4}, "Se 4p": {"electrons_per_atom": 4.4, "centre_eV": -3.31, "lower_mark_eV": -6.4, "upper_mark_eV": -1.4}}, "states_at_the_fermi_level_per_eV_per_atom": 0.07, "mean_states_per_eV_per_atom_in_ranges_from_the_fermi_level": {"−1.5 to 0 eV": 0.3, "−0.3 to 0 eV": 0.11, "0 to 0.3 eV": 0.044, "0 to 1.5 eV": 0.056}, "shares_at_the_fermi_level_percent": {"Se 4p": 43, "In 5s": 25, "In 5p": 24, "Ga 4p": 2, "Ga 4s": 2, "the rest": 4}, "states_at_the_fermi_level_per_eV_per_atom_of_its_element": {"In 5s": 0.07, "In 5p": 0.066, "Ga 4s": 0.004, "Ga 4p": 0.007, "Se 4p": 0.06}}, "ground_state": {"method": "r²SCAN+rVV10", "program": "our DFT code", "energy_above_hull_meV_per_atom": 38, "magnetic_order": "none"}, "notes_on_the_results": {"notes": ["Part of In 5p lies far down, among the s bands, which pull its lower mark down to −11.0 eV, and can pull its centre too, which comes out at −3.36 eV, so neither is given as a value.", "Part of Ga 4p lies far down, among the s bands, which pull its lower mark down to −13.7 eV, and can pull its centre too, which comes out at −6.52 eV, so neither is given as a value.", "Within 1.5 eV of the Fermi level the density of states, per eV and atom and averaged over about 0.1 eV, is highest (0.43) at −0.75 eV. Within 1.5 eV of the Fermi level it is lowest (0.032) at +0.30 eV.", "The remaining notes are on the crystal's structure and ground state.", "Learned potentials relaxed some other structures of this formula and put them higher, and DFT didn't calculate them, so one may still be lower."]}, "run_times": {"this_property": ["Our DFT code, r²SCAN+rVV10 single point with density of states (8 atoms, 8×8×8 k-mesh, 14×14×14 k-mesh for the density of states): 23 s on 16 vCPUs (AMD EPYC)."]}}